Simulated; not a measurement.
{"formula": "Ba3CeS7", "space_group": "Imm2", "property": "refractive index and optical absorption", "method": {"name": "r²SCAN+rVV10 by independent particles, moved to HSE06's gap, without excitons, local fields, phonons or spin–orbit coupling", "program": "dft", "known_error": "In our tests on 54 crystals with direct gaps over 1.2 eV, it missed the refractive index measured below the gap by 3% on average, while Abbe numbers were about a quarter too high, and absorption near the edge was often only half the measured."}, "notes": ["r²SCAN+rVV10 misplaces the f levels of Ce, so the transitions from or to them are unreliable.", "The onsets share the error of HSE06's gap. In our three tests on gaps that end in an empty f level, HSE06 without spin–orbit coupling lay 0 to 1.1 eV above the measured optical gap.", "Coordinates of k are in the reciprocal axes of the conventional cell.", "The remaining notes are on the crystal's structure and ground state.", "r²SCAN leaves the 4f electron of trivalent Ce at the Fermi level, which can make an insulator a metal. A partly filled 4f shell has several states in r²SCAN, and a calculation can end in one that is up to 0.1 eV per atom above the lowest.", "The gap in r²SCAN+rVV10 is typically 20 to 30% too narrow, by our tests."], "caution": "Some of these results are doubtful; see the notes after them.", "structure": {"cell": {"a": 5.559, "b": 11.984, "c": 9.113}, "sites": [["Ba", "2a", 0, 0, 0], ["Ba", "4d", 0, 0.2585, 0.2958], ["Ce", "2b", 0, 0.5, 0.9132], ["S", "2a", 0, 0, 0.3568], ["S", "4c", 0.3127, 0, 0.7034], ["S", "4d", 0, 0.271, 0.951], ["S", "4d", 0, 0.4129, 0.6169]], "relaxed_in": "r²SCAN+rVV10", "starting_structure": "a calculated one, made by putting other elements into a structure from the Materials Project or the Crystallography Open Database and relaxing it with the learned potential PET-OMat"}, "values": {"refractive_index_at_long_wavelengths": 2.39, "electronic_permittivity": 5.69, "refractive_index_at_589_nm": 2.85, "refractive_index_at_589_nm_by_polarisation": {"along a": 2.82, "along b": 2.87, "along c": 2.86}, "birefringence_at_long_wavelengths": 0.109, "birefringence_at_589_nm": 0.045, "abbe_number": null, "onset_of_direct_absorption_at_1_per_μm_eV": 2.14, "onset_above_band_gap_eV": 0.07, "onset_of_direct_absorption_at_10_per_μm_eV": 2.42, "direct_absorption_at_589_nm_per_μm": 0, "efficiency_of_an_ideal_solar_cell_0.5_μm_thick_by_direct_absorption_percent": 19.2}, "ground_state": {"method": "r²SCAN+rVV10", "program": "dft", "energy_above_hull_meV_per_atom": 6, "magnetic_order": "none"}, "notes_on_the_results": {"notes": ["Every transition is moved up by 0.88 eV, which makes the least direct gap 2.12 eV, as in HSE06. The band gap in HSE06 is 2.07 eV, and without phonons nothing is absorbed between the two.", "The transition across r²SCAN+rVV10's least direct gap, at a point near k = (0, 0, 0.75), is weak: its Kane energy 2|p|²/m is 0.02 eV, as a mean over polarisations (0.00 along a, 0.00 along b and 0.06 along c). No transition at that point up to 3.0 eV higher has a mean Kane energy of 1 eV.", "Some polarisation reaches 1 per μm at 2.12 eV, and at 2.21 eV all of them do, a spread of 0.09 eV. By axis, it is first reached at 2.15 eV along a, 2.21 eV along b and 2.12 eV along c.", "Up to 9 eV, the mean ε₂, smoothed by 0.1 eV, has peaks of 5.0 at 2.6 eV, 2.6 at 4.0 eV, 7.7 at 6.8 eV and 9.0 at 8.1 eV.", "The mean index rises by 0.3081 from 656 to 486 nm, for an Abbe number of 6.0, which doesn't count, since the crystal absorbs at or near those wavelengths.", "Sunlight (AM1.5G) offers 13.1 mA/cm² above the band gap of 2.07 eV, of which a film 500 nm thick on a mirror, with no reflection at its front, absorbs 11.8 by direct transitions. With only the radiative loss of a perfect absorber with that gap, a film's efficiency would be 19.2%.", "Spin–orbit coupling, which is left out, narrows the least direct gap by 0.09 eV, and may move the onsets by as much. The absorption at 589 nm could then be much stronger.", "The remaining notes are on the crystal's structure and ground state.", "Its Ce comes out tetravalent, with no moment, which is doubtful in a compound without N, O, F or Cl: in our tests Ce was trivalent in all 30 such compounds that had a gap and a measured structure, though most of their formulas ask for that. So the real crystal, if it exists, may have moments on Ce, and then a narrower gap or none, whatever the method's usual error."]}, "run_times": {"this_property": ["HSE06 single point with band energies (11 atoms, 45 k-points, bands at 10 k-points): 1.7 min on 16 vCPUs (AMD EPYC).", "r²SCAN+rVV10 single point with independent-particle optics (11 atoms, 72 k-points, 36-point k-mesh for the optics, 124 bands, k·p interpolation between the k-points): 51 s on 4 vCPUs (AMD EPYC).", "r²SCAN+rVV10 single point with independent-particle optics (11 atoms, 72 k-points, 1 k-point for the optics, 45 empty bands): 58 s on 4 vCPUs (AMD EPYC).", "Together these used 34 vCPU-minutes."]}}